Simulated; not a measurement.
{"film": "amorphous In–La oxide (In:La = 5:1)", "defect": "one added H", "series": "Added H atoms in amorphous In–La oxide (In:La = 5:1), from site to site", "method": "Plane-wave PAW DFT in our DFT code, at the one k-point (¼, ¼, ¼) and at the film's own fixed lattice. r²SCAN found the structures, with the middle of a smooth cutoff at 330 eV in the searches and then at 540 eV. HSE06, DD-PBE0 and HISS are single points at those structures, at 510 eV. DD-PBE0 has 1/ε∞ = 0.245 of exact exchange, by the film's calculated ε∞, and HISS is a double range-separated hybrid. An even number of electrons was relaxed without spin, and then tested for a lower magnetic state in r²SCAN, but in the hybrids only at saddles with a narrow gap. \"HSE06, relaxed\" is no single point, but has each structure converged again in HSE06. At each charge DFT relaxed starting structures about the site, and for a full shell that stayed there a learned potential proposed more. The lowest form at the site was taken, which needn't be the lowest in the cell. Where hops were searched, it then settled, step by step, into any lower minimum that it reaches with its electrons kept, either over less than 0.2 eV or, if that minimum is no hop away, by a way no higher than its lowest hop. Values are for the settled form unless they say otherwise. H was searched throughout one sphere, of radius 3.5 Å about an O, so its forms lie at different places. At +1 it's a hydroxyl. At −1 it was searched as H⁻ on metal, and separately as a hydroxyl beside two electrons that metals trap within 4.2 Å of the H, and a level takes the lower of those in each method unless it says otherwise. That second search mostly began by drawing two metals together as the O between them made way, or by making room for a lone pair on any Sn, Sb or Ge. It had no learned potential, hops or settling, so how fast its form arises is unknown, and charge 0 wasn't started from it. A hop moves an O or H by over 1.5 Å to another site, or changes what an H is bonded to. It keeps any trapped electrons at every minimum and saddle on its way, and in r²SCAN has a barrier back of at least 0.15 eV. Its barrier is r²SCAN's highest saddle over the start, with no zero-point energy or correction for images. Where it has several, those within 0.1 eV of that one were tested too, and some lower ones, as where its prefactor is large. Its rate adds the waiting time over any of them that lengthens the wait by a quarter or more in some method. An untested one may still be the slowest. A rate is along that one way, and counts no time in any minimum but the start. A hop's end may fall further. A single hop may be undone, so these aren't the activation energies of diffusion. Climbing-image nudged elastic bands (NEBs) ran towards the likeliest neighbouring minima. A saddle was sought at each hump, and any that converged was relaxed down both sides, until saddles, or NEBs with no hump, joined the two ends, or a few rounds had run. The lowest hops found are given, with each sort of end in turn. Rates are from harmonic transition-state theory with quantum modes and no thermal expansion, times Skodje and Truhlar's tunnelling factor for a parabolic barrier. A prefactor is one saddle's rate divided by exp(−barrier/kT), so it includes the zero-point energy, which the barrier leaves out. Every method's rate has r²SCAN's prefactor, in which any other mode within 15 cm⁻¹ of zero counts as 15. The modes are the whole cell's, at the lower cutoff. Structures and charges are r²SCAN's. A metal counts as bonded to O and to H within 2.65 and 2.45 Å for In and 3.2 and 2.9 Å for La. A bond to O is broken or made if it passes that by 0.15 Å on both sides. Coordinates are in Å from the O, the vacant site, the H or the middle of two H.", "film's_making": "The film is modelled by 6 cubic and periodic cells of 150 atoms, with no surface and no hydrogen of their own. They're fully oxidised (In at +3, La at +3), so no cation dopes them, and they have no carriers. A learned potential cooled each from a melt, at 30 K/ps from 1,900 to 700 K, at no pressure. Its cations began mixed at random, and cells so small can't show whether they would separate. r²SCAN relaxed the cells to zero pressure, though a cube keeps a shear stress, mostly of 1 to 2 GPa, and aged them: it put a vacancy (neutral, and +2) or a proton at each O, or a hydride beside each metal atom, relaxed, undid that and relaxed again, and kept forms that were over 0.04 eV lower with no O–O or metal–metal bond. A wider search can still find lower ones. A sputtered or ALD film isn't made so, and its structure may differ.", "known_errors": "A random sample of defects was repeated, across some tens of amorphous oxides of In or Sn with various other cations. At the same structures, 55 r²SCAN barriers differed in VASP by 0.04 eV (root mean square; 5% of their mean). Against the RPA at the same structures, 227 barriers differed by 14% of their mean in r²SCAN, 8% in HSE06, 7% in DD-PBE0 and 18% in HISS (root mean squares). On average r²SCAN's were 7% lower, and HISS's 7% higher. The following tests are of the same methods in amorphous In–Ga–Zn oxides, and not in this film. At 34 sites r²SCAN's search was repeated with twice the effort and another seed. Of their 50 lowest barriers, 37 stayed within 0.05 eV. The rest moved by a median of 24%, and three several-fold, mostly as the defect began in another form. At the full cutoff and with opposite finite differences, 12 hops' r²SCAN prefactors moved by 0.08 of a decade (root mean square; 20%), but the harmonic approximation itself wasn't tested. Converged again in cells eight times as large, in r²SCAN at the lower cutoff, 61 barriers moved by 0.10 eV (root mean square; 12% of their mean), and most where the defect rearranges the film widely. Nine more had saddles whose filled level lay over r²SCAN's conduction edge or within 0.3 eV of it, and at least four of those ionised. Even with their electrons kept at the defect, the nine fell by 25% on average (17% in HSE06 at those structures), and two by over 75%. ", "lab_check": "Nothing that this method gives for defects in this film has been checked against measurements. Against six measured amorphous oxides with Sn or Mg, HSE06's gaps were on average 31% too narrow, and HISS's and DD-PBE0's 12 and 15% off (root mean squares). What follows is of the same method in oxides of In, Ga and Zn alone. We found no measurement of single hops in a film, or of H⁻'s, so only H⁺'s long-range diffusion was tested. For H⁺ in crystalline In₂O₃, HSE06's diffusivity at 450 °C was 6 times the measured one, within our bar of 30 times, but its activation energy was 44% (0.21 eV) too high, which misses our bar of 25%. In amorphous InGaZnO₄, HSE06's diffusivity (a geometric mean of eight cells) was off from four measured ones by a factor of 12 (from the logarithms' root mean square), within the bar of 30, being about 12 times too low at 100 °C and 19 times too high at 400. Its activation energy was 54% (0.44 eV) over the slope through those four, which misses the bar of 25%, and the other methods' were 46 to 68% over. The search was widened after the first comparison, in which HSE06 had a factor of 14 and 61%. The four are from one study, by way of a later paper's figure, of films rich in H whose ratio we took to be 1:1:1, and don't lie on one line: deuterium's slope up to 200 °C is 0.89 eV, and H's from 300 °C is 1.29. In crystalline ZnO, where we set no bar as measured slopes disagree, HSE06's diffusivity at 300 °C was about 85 times two measured ones, which traps may lower. Models of films' anneals and transistors' drift that were built on like calculations have missed their tests against measurements.", "cell": {"atoms": "In50 La10 O90", "side_Å": 12.8, "film's_density_g/cm³": 6.82}, "site": "cell 1, site 112, an O that was chosen at random, apart from its cell's others", "charges": [{"charge": "+1", "start": {"hydrogen_is": "a hydroxyl", "hydrogen": [{"nearest_O_Å": 1.015, "next_O_Å": 1.55, "between_those_O_Å": 2.57, "nearest_O's_metals": "In at 2.22 Å (6 O), In at 2.22 Å (6 O), In at 2.30 Å (6 O)", "Bader_charge_e": 0.61}]}, "search": "31 relaxations at neighbouring places, 52 NEBs and 69 saddles", "hops": [{"hop": "the proton moves to another O", "saddles_on_the_way": 2, "at_the_highest": "a rearrangement on the way", "H_moves_Å": [0.56], "film's_change": {"furthest_move": "In by 1.48 Å", "move_over_0.5_Å": "1 In", "bonds_broken": "2 In–O", "bonds_made": "3 In–O"}, "saddle": {"its_unstable_mode_moves_most": "In", "hydrogen": [{"nearest_O_Å": 1.012, "next_O_Å": 1.63, "between_those_O_Å": 2.64, "nearest_O's_metals": "In at 2.20 Å (5 O), In at 2.25 Å (6 O), In at 2.32 Å (6 O)", "Bader_charge_e": 0.6}], "moving_O's_metals": "In at 2.23 Å (5 O), In at 2.36 Å (5 O), La at 2.41 Å (8 O), La at 2.54 Å (6 O)", "atoms_within_3.5_Å_of_the_moving_O_xyz": "O 0.00 0.00 0.00; In -1.48 -1.11 1.24; In -1.63 1.55 -0.73; La 1.66 0.81 -1.54; La 1.68 -0.04 1.90; In -0.13 -2.18 -1.54; O -0.78 0.82 -2.44; O -2.82 0.20 0.35; O -0.81 -2.77 0.27; O -0.51 -0.23 2.88; O 2.62 -1.38 -0.09; O 1.17 2.22 1.99; O 1.35 -1.35 -2.72; O -1.45 2.93 0.77; O 3.17 1.23 0.30", "imaginary_wavenumber_cm⁻¹": 46}, "end": {"hydrogen_is": "a hydroxyl", "hydrogen": [{"nearest_O_Å": 1.023, "next_O_Å": 1.53, "between_those_O_Å": 2.55, "nearest_O's_metals": "In at 2.15 Å (6 O), In at 2.18 Å (5 O), In at 2.52 Å (6 O)", "Bader_charge_e": 0.61}]}, "end_over_the_start_eV": {"r²SCAN": 0.07, "HSE06": 0.16, "DD-PBE0": 0.16, "HISS": 0.27, "HSE06, relaxed": 0.17}, "barrier_eV": {"r²SCAN": 0.3, "HSE06": 0.31, "DD-PBE0": 0.31, "HISS": 0.33, "HSE06, relaxed": 0.31}, "barrier's_range_across_methods": {"eV": 0.04, "percent_of_their_mean": 11}, "zero-point_change_eV": 0.0, "rates": {"100 °C": {"prefactor_THz": 1.6, "log10_of_the_rate_per_second": {"r²SCAN": 8.2, "HSE06": 8.0, "DD-PBE0": 8.0, "HISS": 7.7, "HSE06, relaxed": 8.0}, "range_in_decades": 0.5, "H's_rate_over_D's": 1.0}, "250 °C": {"prefactor_THz": 1.7, "log10_of_the_rate_per_second": {"r²SCAN": 9.3, "HSE06": 9.2, "DD-PBE0": 9.3, "HISS": 9.0, "HSE06, relaxed": 9.2}, "range_in_decades": 0.3, "H's_rate_over_D's": 1.0}, "400 °C": {"prefactor_THz": 1.7, "log10_of_the_rate_per_second": {"r²SCAN": 10.0, "HSE06": 9.9, "DD-PBE0": 9.9, "HISS": 9.7, "HSE06, relaxed": 9.9}, "range_in_decades": 0.3, "H's_rate_over_D's": 1.0}}}, {"hop": "the proton moves to another O", "saddles_on_the_way": 3, "at_the_highest": "H turns on its O", "H_moves_Å": [2.78], "film's_change": {"furthest_move": "In by 1.04 Å", "move_over_0.5_Å": "1 In and 1 O", "bonds_broken": "3 In–O", "bonds_made": "2 In–O"}, "saddle": {"its_unstable_mode_moves_most": "H", "hydrogen": [{"nearest_O_Å": 0.959, "next_O_Å": 2.44, "between_those_O_Å": 2.95, "nearest_O's_metals": "In at 2.17 Å (6 O), In at 2.19 Å (6 O), In at 2.42 Å (5 O)", "Bader_charge_e": 0.53}], "atoms_within_3.5_Å_of_the_moving_H_xyz": "H 0.00 0.00 0.00; O 0.89 -0.17 0.31; In -2.00 0.20 -1.24; O -0.37 -0.81 -2.27; O -1.12 0.76 2.10; In 1.11 -2.30 0.67; In 2.22 1.54 -0.05; In 0.77 0.15 2.71; O -2.66 -1.12 0.36; O -2.46 2.04 -0.39; O 0.27 -1.96 2.59; O 2.07 1.42 -2.16; O 2.41 1.29 2.09; O 1.03 3.33 -0.33", "imaginary_wavenumber_cm⁻¹": 420}, "end": {"hydrogen_is": "a hydroxyl", "hydrogen": [{"nearest_O_Å": 1.01, "next_O_Å": 1.59, "between_those_O_Å": 2.55, "nearest_O's_metals": "In at 2.25 Å (5 O), In at 2.28 Å (5 O), In at 2.50 Å (6 O), La at 2.57 Å (7 O)", "Bader_charge_e": 0.6}]}, "end_over_the_start_eV": {"r²SCAN": 0.48, "HSE06": 0.45, "DD-PBE0": 0.45, "HISS": 0.43, "HSE06, relaxed": 0.44}, "barrier_eV": {"r²SCAN": 0.87, "HSE06": 0.84, "DD-PBE0": 0.85, "HISS": 0.81, "HSE06, relaxed": 0.85}, "barrier's_range_across_methods": {"eV": 0.05, "percent_of_their_mean": 6}, "zero-point_change_eV": 0.0, "rates": {"100 °C": {"prefactor_THz": 2.1, "log10_of_the_rate_per_second": {"r²SCAN": 0.6, "HSE06": 1.0, "DD-PBE0": 0.9, "HISS": 1.4, "HSE06, relaxed": 0.8}, "range_in_decades": 0.7, "H's_rate_over_D's": 1.4}, "250 °C": {"prefactor_THz": 2.4, "log10_of_the_rate_per_second": {"r²SCAN": 4.0, "HSE06": 4.3, "DD-PBE0": 4.2, "HISS": 4.6, "HSE06, relaxed": 4.2}, "range_in_decades": 0.5, "H's_rate_over_D's": 1.2}, "400 °C": {"prefactor_THz": 2.7, "log10_of_the_rate_per_second": {"r²SCAN": 6.0, "HSE06": 6.1, "DD-PBE0": 6.1, "HISS": 6.4, "HSE06, relaxed": 6.0}, "range_in_decades": 0.4, "H's_rate_over_D's": 1.2}}}, {"hop": "the proton moves to another O", "saddles_on_the_way": 2, "at_the_highest": "H turns on its O", "H_moves_Å": [3.01], "film's_change": {"furthest_move": "In by 1.12 Å", "move_over_0.5_Å": "2 In and 4 O", "bonds_broken": "4 In–O", "bonds_made": "5 In–O"}, "saddle": {"its_unstable_mode_moves_most": "H", "hydrogen": [{"nearest_O_Å": 0.983, "next_O_Å": 1.92, "between_those_O_Å": 2.68, "nearest_O's_metals": "In at 2.14 Å (5 O), In at 2.15 Å (6 O)", "Bader_charge_e": 0.57}], "atoms_within_3.5_Å_of_the_moving_H_xyz": "H 0.00 0.00 0.00; O -0.49 0.13 -0.84; O 1.42 -1.20 0.47; O 1.04 1.59 1.02; In -0.97 -1.93 -0.56; In 0.90 1.74 -1.14; In -0.69 1.33 2.17; O -2.46 0.94 1.18; O -1.47 -2.10 1.50; O 2.84 0.49 -0.98; In 2.95 0.52 1.16; In 2.45 -1.58 -1.40; O 0.64 -2.71 -1.79; O -3.14 -1.28 -0.68", "imaginary_wavenumber_cm⁻¹": 217}, "end": {"hydrogen_is": "a hydroxyl", "hydrogen": [{"nearest_O_Å": 1.008, "next_O_Å": 1.59, "between_those_O_Å": 2.6, "nearest_O's_metals": "In at 2.06 Å (5 O), In at 2.28 Å (5 O), In at 2.46 Å (6 O)", "Bader_charge_e": 0.59}]}, "end_over_the_start_eV": {"r²SCAN": 0.24, "HSE06": 0.24, "DD-PBE0": 0.24, "HISS": 0.23, "HSE06, relaxed": 0.25}, "barrier_eV": {"r²SCAN": 0.96, "HSE06": 0.92, "DD-PBE0": 0.92, "HISS": 0.9, "HSE06, relaxed": 0.93}, "barrier's_range_across_methods": {"eV": 0.06, "percent_of_their_mean": 6}, "zero-point_change_eV": 0.0, "rates": {"100 °C": {"prefactor_THz": 2.8, "log10_of_the_rate_per_second": {"r²SCAN": -0.4, "HSE06": 0.0, "DD-PBE0": 0.0, "HISS": 0.3, "HSE06, relaxed": -0.1}, "range_in_decades": 0.8, "H's_rate_over_D's": 1.0}, "250 °C": {"prefactor_THz": 3.4, "log10_of_the_rate_per_second": {"r²SCAN": 3.3, "HSE06": 3.7, "DD-PBE0": 3.6, "HISS": 3.9, "HSE06, relaxed": 3.6}, "range_in_decades": 0.6, "H's_rate_over_D's": 1.0}, "400 °C": {"prefactor_THz": 3.8, "log10_of_the_rate_per_second": {"r²SCAN": 5.4, "HSE06": 5.7, "DD-PBE0": 5.7, "HISS": 5.9, "HSE06, relaxed": 5.6}, "range_in_decades": 0.4, "H's_rate_over_D's": 1.0}}}]}, {"charge": "−1", "start": {"hydrogen_is": "H on metal", "hydrogen": [{"nearest_O_Å": 2.438, "its_metals": "In at 1.96 Å (5 O), In at 2.03 Å (5 O), In at 2.23 Å (5 O)", "Bader_charge_e": -0.49}]}, "search": "22 relaxations at neighbouring places, 15 NEBs and 20 saddles", "ionising": "It can give electrons to the conduction band, as it becomes a hydroxyl. In r²SCAN the lowest such way found has its top 0.72 eV over the start. That is only an upper bound, and has no rate, since the band lies well over its true edge at this k-point.", "hops": [{"hop": "H moves among the metals", "saddles_on_the_way": 1, "H_moves_Å": [2.42], "film's_change": {"furthest_move": "O by 1.23 Å", "move_over_0.5_Å": "6 O and 1 In", "bonds_broken": "4 In–O and 1 La–O", "bonds_made": "4 In–O"}, "saddle": {"its_unstable_mode_moves_most": "H", "hydrogen": [{"nearest_O_Å": 2.084, "its_metals": "In at 1.73 Å (4 O), In at 2.27 Å (5 O), La at 2.71 Å (7 O)", "Bader_charge_e": -0.4}], "atoms_within_3.5_Å_of_the_moving_H_xyz": "H 0.00 0.00 0.00; In 0.63 -0.76 1.41; O -0.66 0.78 -1.82; In -1.72 1.48 0.06; O -0.10 2.12 1.35; O 2.11 -1.65 -0.03; La 1.38 -0.68 -2.23; O -0.76 -2.40 1.25; O -2.60 0.19 1.55; In -2.17 -0.72 -2.06; O -0.56 -2.25 -2.10; O 2.49 -0.03 2.23; O -0.06 -0.46 3.43", "imaginary_wavenumber_cm⁻¹": 113}, "end": {"hydrogen_is": "H on metal", "hydrogen": [{"nearest_O_Å": 2.48, "its_metals": "In at 1.79 Å (4 O), In at 2.19 Å (5 O)", "Bader_charge_e": -0.43}]}, "end_over_the_start_eV": {"r²SCAN": 0.09, "HSE06": 0.22, "DD-PBE0": 0.21, "HISS": 0.31, "HSE06, relaxed": 0.17}, "barrier_eV": {"r²SCAN": 0.35, "HSE06": 0.39, "DD-PBE0": 0.38, "HISS": 0.41, "HSE06, relaxed": 0.37}, "barrier's_range_across_methods": {"eV": 0.06, "percent_of_their_mean": 16}, "zero-point_change_eV": -0.02, "rates": {"100 °C": {"prefactor_THz": 11.0, "log10_of_the_rate_per_second": {"r²SCAN": 8.3, "HSE06": 7.7, "DD-PBE0": 7.8, "HISS": 7.5, "HSE06, relaxed": 8.1}, "range_in_decades": 0.8, "H's_rate_over_D's": 1.0}, "250 °C": {"prefactor_THz": 11.0, "log10_of_the_rate_per_second": {"r²SCAN": 9.7, "HSE06": 9.3, "DD-PBE0": 9.4, "HISS": 9.1, "HSE06, relaxed": 9.5}, "range_in_decades": 0.6, "H's_rate_over_D's": 1.0}, "400 °C": {"prefactor_THz": 12.0, "log10_of_the_rate_per_second": {"r²SCAN": 10.5, "HSE06": 10.1, "DD-PBE0": 10.2, "HISS": 10.0, "HSE06, relaxed": 10.3}, "range_in_decades": 0.5, "H's_rate_over_D's": 1.0}}}, {"hop": "H moves among the metals", "saddles_on_the_way": 1, "H_moves_Å": [2.85], "film's_change": {"furthest_move": "O by 0.89 Å", "move_over_0.5_Å": "5 O and 1 In", "bonds_broken": "1 In–O and 1 La–O", "bonds_made": "4 In–O"}, "saddle": {"its_unstable_mode_moves_most": "H", "hydrogen": [{"nearest_O_Å": 2.296, "its_metals": "In at 1.82 Å (5 O), In at 2.33 Å (5 O)", "Bader_charge_e": -0.45}], "atoms_within_3.5_Å_of_the_moving_H_xyz": "H 0.00 0.00 0.00; In -0.77 -1.58 -0.48; O -1.52 1.70 -0.30; In -0.94 1.30 1.69; O 1.53 -1.90 -0.67; In 0.13 2.02 -1.66; In 2.70 -0.14 -0.42; O 2.20 -0.10 1.68; O 2.12 1.91 -0.61; O -0.47 -2.46 1.51; O -2.70 -0.01 1.53; O -2.84 -1.38 -0.83; O 0.47 2.83 1.58; O -0.86 -1.78 -2.69; In 1.79 -2.48 1.51; O -0.30 0.04 3.40", "imaginary_wavenumber_cm⁻¹": 152}, "end": {"hydrogen_is": "H on metal", "hydrogen": [{"nearest_O_Å": 2.436, "its_metals": "In at 1.78 Å (4 O), In at 2.24 Å (6 O)", "Bader_charge_e": -0.41}]}, "end_over_the_start_eV": {"r²SCAN": 0.3, "HSE06": 0.44, "DD-PBE0": 0.42, "HISS": 0.58, "HSE06, relaxed": 0.44}, "barrier_eV": {"r²SCAN": 0.71, "HSE06": 0.76, "DD-PBE0": 0.75, "HISS": 0.84, "HSE06, relaxed": 0.75}, "barrier's_range_across_methods": {"eV": 0.14, "percent_of_their_mean": 18}, "zero-point_change_eV": -0.04, "rates": {"100 °C": {"prefactor_THz": 13.0, "log10_of_the_rate_per_second": {"r²SCAN": 3.6, "HSE06": 2.8, "DD-PBE0": 2.9, "HISS": 1.7, "HSE06, relaxed": 3.0}, "range_in_decades": 1.9, "H's_rate_over_D's": 1.3}, "250 °C": {"prefactor_THz": 11.0, "log10_of_the_rate_per_second": {"r²SCAN": 6.2, "HSE06": 5.7, "DD-PBE0": 5.8, "HISS": 4.9, "HSE06, relaxed": 5.9}, "range_in_decades": 1.3, "H's_rate_over_D's": 1.2}, "400 °C": {"prefactor_THz": 10.0, "log10_of_the_rate_per_second": {"r²SCAN": 7.7, "HSE06": 7.3, "DD-PBE0": 7.4, "HISS": 6.7, "HSE06, relaxed": 7.4}, "range_in_decades": 1.0, "H's_rate_over_D's": 1.2}}}], "notes": ["The search also has a saddle that r²SCAN converged from a structure to which HSE06 had carried a higher one."]}], "note_on_the_runs": "A run of rough relaxations has up to four, with the time of all and the steps of the longest.", "run_times": ["rough r²SCAN relaxations of a search, in our DFT code, 14 runs (151 atoms): 198 to 1,482 s each on 4 vCPUs (AMD EPYC, AMD EPYC 9755, Intel Xeon).", "rough r²SCAN bands, with their saddles and descents, in our DFT code, 67 runs (151 atoms): 152 to 4,416 s each on 4 vCPUs (AMD EPYC, AMD EPYC 9755, Intel Xeon).", "r²SCAN saddle search and single point, in our DFT code, 7 runs (151 atoms): 214 to 596 s each on 8 vCPUs (AMD EPYC, Intel Xeon).", "single points in HSE06, DD-PBE0, HISS, with the search for lower states, in our DFT code, 10 runs (151 atoms): 37 to 67 s each on one H100.", "HSE06 saddle search and single point, in our DFT code, 6 runs (151 atoms): 27 to 76 s each on one H100.", "r²SCAN relaxation and single point, in our DFT code, 5 runs (151 atoms): 254 to 523 s each on 8 vCPUs (Intel Xeon).", "HSE06 relaxation and single point, in our DFT code, 5 runs (151 atoms): 24 to 37 s each on one H100.", "the whole cell's rough r²SCAN force constants, by finite differences, in our DFT code, 8 runs (151 atoms): 150 to 202 s each on one H100.", "a rough r²SCAN saddle and its descents, in our DFT code (151 atoms): 828 s on 4 vCPUs (Intel Xeon).", "single points in r²SCAN, HSE06, DD-PBE0, HISS, with the search for lower states, in our DFT code, 2 runs (151 atoms): 47 to 51 s each on one H100."]}